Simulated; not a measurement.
{"material": "amorphous SiO₂/largely crystalline HfO₂ with an oxide layer of 75% Dy and 25% Rb", "family": "dipole layers between amorphous silica and largely crystalline hafnia", "design": {"dopant": "Rb", "codopant": "Dy", "share": 75}, "added_cations_1e14_per_cm2": {"Dy": 5.44, "Rb": 1.81}, "method": "Learned potentials made this structure. NEP89 quenched the two films, and PET-MAD relaxed them, and then, with every mass set to 25 u, melted the middle of the stack at 5000 K, held it at 3200 K for 4.5 ps, cooled it to 1400 K in 9 ps and then to 100 K, and relaxed it. r²SCAN in our DFT code at 500 eV (PAW, Γ point, dipole correction) then relaxed it for up to 12 steps, towards 0.12 eV/Å. Atoms tagged 0 stayed where the potentials put them, and those tagged 2 moved as one body. The undoped stacks' and crystalline oxides' values were calculated beforehand in our DFT code, with the same PAW files. A threshold shift is the vacuum step of a blank, which is the same stack with a layer of HfO₂, less this stack's. The learned potential is poor for open 4f shells, so it melted Y in place of Dy, and only the DFT relaxation tells the two apart. There Dy is trivalent, with its 4f electrons held in the core, so their levels are left out of the gap.", "check_against_measurements": "This method missed its check: for six elements, differences between mean shifts were 0.32 V off, where 0.25 was allowed and predicting no change gives 0.44. That supports a large change's direction, and not its size. The other quantities are unchecked. Measured with Dy alone, in other stacks: about −0.25 V from a 1 nm cap, of which an unknown share reached the interface (Van Elshocht et al., Journal of Vacuum Science and Technology B 27, 209, 2009). No measured shift was compared for Rb.", "limits": "There is no silicon channel, gate metal or fixed charge, and the layer was put at the interface by hand. The potentials have no explicit long-range electrostatics. PET-MAD's energies favour large dipoles more than r²SCAN's do, so it probably exaggerates differences between layers. The slab's free faces can set its gap. The melt's height is fixed by an assumed volume for each oxide, which the added thickness mostly repeats.", "note": "This is one small glass. Its step scatters from glass to glass by 0.6 to 1.2 V, depending on the layer, so only the mean of many is a prediction. A state's shares are as our DFT code divides it among the atoms, and another division would give other shares.", "caution": "Some of these results are doubtful; see the notes after them.", "zero_of_the_shifts": "The blank only adds HfO₂ to HfO₂, which should shift nothing, yet its vacuum step lies 0.26 ± 0.05 V from that of the stack with no layer, for an unknown cause. So the zero of these shifts is unsure by about that much, and those from the blank were mostly more negative than the measured ones.", "threshold_shift_of_all_cells_V": {"mean": -0.789, "standard_error": 0.092, "cells": 127, "mean_from_the_stack_with_no_layer": -0.521}, "r2SCAN": {"vacuum_step_hafnia_less_silica_eV": 1.121, "slab_gap_eV": 2.718, "highest_filled_state_shares": {"Si": 0.0, "O": 0.96, "Hf": 0.04, "Rb": 0.0, "Dy": 0.0}, "lowest_empty_state_shares": {"Si": 0.16, "O": 0.67, "Hf": 0.01, "Rb": 0.03, "Dy": 0.13}, "threshold_shift_V": -3.053, "largest_force_left_eV_per_angstrom": 0.099, "dopants": {"Dy": {"effective_coordination_number": 4.63, "oxygen_bond_angstrom": 2.203, "share_of_its_oxygens_on_Si": 0.46, "share_of_its_oxygens_on_Hf": 0.54}, "Rb": {"effective_coordination_number": 3.84, "oxygen_bond_angstrom": 2.808, "share_of_its_oxygens_on_Si": 0.11, "share_of_its_oxygens_on_Hf": 0.89}}, "Si_O_Si_bridges": 43, "oxygens_on_one_Si": 10, "O_O_bonds": 0}, "structure_from_the_learned_potentials": {"cell_angstrom": [10.5, 10.5, 29.0], "elements": "Si O O O O Si Si O O O Si O Si O O Si Si O Si Si O O O O O O O Si O O Si O O O O O O O Si O Si Si O O Si O Si O O O O Si O O O O Si O O O Si O O Si O O Si O O Si Si Si O Hf Hf O O O O O O O O Hf O Hf O O O O O Hf O Hf O Hf O O O O O Hf Hf O O Hf Hf O O O O O Hf Hf O O O O Hf Hf O O O O Hf Hf O O O O Hf Hf O O Hf Hf O Hf Hf O O O Hf O O Rb Dy O O Dy O O O O Dy O Dy Dy Rb O O Dy", "tags": "000001011011011100101010101100101100001101100101011011011110000110100100221222121111112221212121122121112212111222111122122112111222222112212211111111111111111111", "positions_angstrom": [[2.89, 8.423, 5.586], [7.888, 6.806, 5.934], [8.286, 2.009, 6.912], [9.665, 8.575, 5.438], [4.387, 8.602, 5.01], [9.683, 3.008, 12.202], [6.776, 9.222, 8.467], [4.432, 4.136, 9.089], [0.567, 3.836, 12.32], [8.072, 8.752, 7.603], [2.692, 1.222, 11.086], [9.066, 7.587, 9.955], [1.938, 3.24, 6.653], [7.15, 0.096, 9.304], [6.981, 6.791, 14.826], [8.859, 6.026, 9.673], [1.843, 8.073, 8.127], [3.144, 2.26, 6.173], [9.078, 0.272, 12.272], [1.388, 6.0, 6.128], [5.988, 2.164, 10.384], [4.971, 0.527, 5.421], [1.824, 9.086, 12.18], [1.742, 9.541, 5.228], [7.515, 5.474, 10.317], [8.966, 5.626, 8.122], [9.425, 9.448, 13.056], [5.852, 6.671, 13.666], [0.643, 9.047, 7.586], [0.4, 2.81, 6.349], [10.235, 1.334, 9.992], [2.182, 4.626, 5.89], [4.045, 7.976, 11.176], [4.448, 7.206, 14.205], [7.006, 9.18, 5.176], [5.868, 2.868, 5.865], [1.496, 6.551, 7.659], [10.315, 5.756, 5.83], [2.784, 8.932, 10.888], [6.217, 8.21, 9.626], [8.16, 8.385, 6.009], [6.582, 0.635, 10.715], [7.587, 0.87, 11.987], [10.125, 0.452, 5.958], [8.85, 5.644, 6.499], [3.402, 2.42, 10.28], [0.329, 9.528, 6.048], [1.854, 8.19, 9.743], [4.987, 1.571, 7.924], [9.361, 2.558, 10.618], [1.088, 6.504, 12.163], [9.874, 1.693, 6.93], [9.657, 10.462, 10.722], [3.187, 10.37, 10.306], [2.157, 7.042, 5.15], [5.613, 10.025, 11.37], [5.63, 8.386, 11.137], [2.262, 4.816, 10.541], [9.949, 1.513, 12.918], [5.635, 9.435, 7.34], [4.702, 1.822, 6.332], [6.578, 3.609, 8.226], [3.113, 8.473, 7.203], [0.896, 5.128, 11.37], [1.733, 8.118, 20.342], [1.97, 3.516, 8.238], [2.905, 3.774, 9.525], [10.328, 1.296, 8.415], [8.047, 4.34, 6.035], [5.387, 2.802, 8.928], [7.188, 3.207, 6.757], [5.518, 9.542, 5.727], [3.451, 2.047, 22.162], [10.45, 0.577, 23.555], [0.387, 6.057, 16.751], [6.946, 2.047, 22.166], [5.195, 4.534, 23.932], [5.201, 6.976, 23.983], [5.693, 5.154, 13.11], [5.202, 9.784, 23.928], [7.606, 10.485, 18.83], [5.065, 0.487, 19.131], [0.022, 5.548, 19.169], [1.993, 4.644, 19.024], [0.146, 0.945, 15.864], [0.037, 7.666, 19.36], [10.447, 4.575, 21.975], [10.445, 7.298, 22.169], [10.456, 9.826, 21.971], [6.354, 7.606, 12.331], [1.703, 9.781, 23.926], [3.435, 7.582, 19.406], [3.448, 4.576, 21.976], [3.307, 10.05, 16.551], [10.448, 2.05, 22.169], [6.978, 6.784, 20.012], [8.686, 7.741, 20.274], [3.449, 7.296, 22.172], [8.696, 4.535, 23.93], [5.256, 7.94, 20.286], [6.953, 7.294, 22.163], [3.449, 1.665, 19.725], [6.059, 9.567, 17.894], [9.797, 7.866, 17.299], [1.703, 1.723, 23.978], [3.451, 0.577, 23.553], [6.815, 1.7, 19.688], [8.694, 6.979, 23.99], [2.732, 1.379, 15.529], [3.043, 3.002, 18.202], [8.734, 2.387, 20.357], [3.455, 9.821, 21.971], [6.949, 5.828, 23.559], [8.697, 3.165, 22.457], [2.408, 0.535, 18.004], [4.081, 8.63, 17.825], [2.227, 9.223, 15.069], [3.688, 5.662, 19.265], [6.948, 0.579, 23.557], [8.698, 8.414, 22.454], [8.927, 5.469, 16.7], [1.696, 4.531, 23.931], [8.702, 9.788, 23.922], [7.388, 5.111, 19.26], [7.9, 7.252, 16.516], [1.698, 8.412, 22.454], [10.379, 1.805, 18.366], [1.847, 0.763, 20.506], [10.281, 9.709, 19.179], [5.196, 1.728, 23.985], [5.198, 3.167, 22.457], [5.202, 8.413, 22.456], [1.692, 6.973, 23.984], [6.949, 9.824, 21.974], [10.444, 5.827, 23.56], [1.463, 2.065, 17.017], [7.624, 9.266, 16.444], [1.699, 3.165, 22.455], [3.446, 5.826, 23.562], [5.194, 10.47, 16.324], [8.696, 1.727, 23.984], [6.95, 4.572, 21.975], [10.49, 0.917, 20.224], [1.729, 3.282, 20.365], [1.007, 4.126, 17.176], [5.367, 4.412, 17.37], [1.368, 0.458, 14.078], [8.397, 3.67, 12.81], [1.078, 6.325, 15.017], [9.331, 10.329, 17.326], [1.74, 6.944, 18.043], [6.658, 7.475, 18.059], [7.252, 2.607, 18.059], [1.165, 1.468, 10.65], [8.989, 3.884, 18.555], [10.16, 5.276, 10.363], [10.329, 8.201, 11.45], [2.405, 7.418, 13.851], [5.356, 1.56, 14.21], [2.907, 1.236, 12.643], [5.14, 2.753, 20.326], [6.738, 4.155, 11.625]]}, "structure_after_r2SCAN": {"cell_angstrom": [10.5, 10.5, 29.0], "elements": "Si O O O O Si Si O O O Si O Si O O Si Si O Si Si O O O O O O O Si O O Si O O O O O O O Si O Si Si O O Si O Si O O O O Si O O O O Si O O O Si O O Si O O Si O O Si Si Si O Hf Hf O O O O O O O O Hf O Hf O O O O O Hf O Hf O Hf O O O O O Hf Hf O O Hf Hf O O O O O Hf Hf O O O O Hf Hf O O O O Hf Hf O O O O Hf Hf O O Hf Hf O Hf Hf O O O Hf O O Rb Dy O O Dy O O O O Dy O Dy Dy Rb O O Dy", "tags": "000001011011011100101010101100101100001101100101011011011110000110100100221222121111112221212121122121112212111222111122122112111222222112212211111111111111111111", "positions_angstrom": [[2.89, 8.423, 5.586], [7.888, 6.806, 5.934], [8.286, 2.009, 6.912], [9.665, 8.575, 5.438], [4.387, 8.602, 5.01], [9.678, 3.026, 12.197], [6.776, 9.222, 8.467], [4.426, 4.146, 9.063], [0.565, 3.847, 12.31], [8.072, 8.752, 7.603], [2.695, 1.233, 11.084], [9.088, 7.626, 9.943], [1.938, 3.24, 6.653], [7.154, 0.1, 9.289], [7.024, 6.832, 14.782], [8.879, 6.064, 9.671], [1.843, 8.073, 8.127], [3.144, 2.26, 6.173], [9.073, 0.289, 12.272], [1.388, 6.0, 6.128], [5.996, 2.168, 10.364], [4.971, 0.527, 5.421], [1.78, 9.083, 12.171], [1.742, 9.541, 5.228], [7.548, 5.498, 10.329], [8.966, 5.626, 8.122], [9.365, 9.458, 13.06], [5.878, 6.706, 13.66], [0.643, 9.047, 7.586], [0.4, 2.81, 6.349], [10.245, 1.35, 10.0], [2.182, 4.626, 5.89], [4.029, 7.995, 11.162], [4.458, 7.215, 14.178], [7.006, 9.18, 5.176], [5.868, 2.868, 5.865], [1.496, 6.551, 7.659], [10.315, 5.756, 5.83], [2.747, 8.929, 10.892], [6.208, 8.212, 9.614], [8.16, 8.385, 6.009], [6.579, 0.643, 10.7], [7.593, 0.888, 11.953], [10.125, 0.452, 5.958], [8.85, 5.644, 6.499], [3.438, 2.406, 10.249], [0.329, 9.528, 6.048], [1.847, 8.171, 9.735], [4.987, 1.571, 7.924], [9.367, 2.582, 10.606], [1.114, 6.497, 12.193], [9.874, 1.693, 6.93], [9.69, 10.477, 10.737], [3.138, 10.368, 10.296], [2.157, 7.042, 5.15], [5.595, 10.043, 11.333], [5.612, 8.402, 11.126], [2.275, 4.803, 10.546], [9.937, 1.535, 12.911], [5.635, 9.435, 7.34], [4.702, 1.822, 6.332], [6.578, 3.609, 8.226], [3.113, 8.473, 7.203], [0.914, 5.139, 11.377], [1.678, 8.119, 20.349], [1.97, 3.516, 8.238], [2.913, 3.765, 9.526], [10.328, 1.296, 8.415], [8.047, 4.34, 6.035], [5.377, 2.807, 8.929], [7.188, 3.207, 6.757], [5.518, 9.542, 5.727], [3.39, 2.047, 22.163], [10.389, 0.577, 23.556], [0.341, 6.061, 16.78], [6.885, 2.046, 22.168], [5.134, 4.534, 23.933], [5.14, 6.975, 23.984], [5.725, 5.188, 13.092], [5.141, 9.784, 23.929], [7.556, 10.486, 18.845], [5.011, 0.48, 19.162], [-0.024, 5.555, 19.143], [1.934, 4.643, 19.051], [0.106, 0.935, 15.86], [-0.019, 7.672, 19.392], [10.386, 4.574, 21.976], [10.384, 7.298, 22.171], [10.395, 9.826, 21.972], [6.357, 7.638, 12.31], [1.642, 9.781, 23.927], [3.372, 7.588, 19.425], [3.387, 4.575, 21.977], [3.287, 10.069, 16.582], [10.387, 2.049, 22.17], [6.922, 6.764, 20.048], [8.619, 7.734, 20.271], [3.388, 7.296, 22.173], [8.635, 4.534, 23.932], [5.208, 7.965, 20.264], [6.892, 7.294, 22.165], [3.399, 1.666, 19.751], [6.016, 9.555, 17.94], [9.741, 7.868, 17.312], [1.642, 1.722, 23.979], [3.39, 0.576, 23.554], [6.761, 1.7, 19.714], [8.634, 6.978, 23.991], [2.686, 1.424, 15.545], [2.988, 3.024, 18.209], [8.678, 2.394, 20.349], [3.394, 9.82, 21.972], [6.888, 5.828, 23.56], [8.636, 3.164, 22.458], [2.383, 0.556, 18.015], [4.019, 8.634, 17.825], [2.216, 9.259, 15.05], [3.618, 5.673, 19.306], [6.886, 0.579, 23.559], [8.637, 8.414, 22.456], [8.878, 5.47, 16.709], [1.635, 4.53, 23.932], [8.642, 9.787, 23.924], [7.382, 5.118, 19.264], [7.866, 7.259, 16.548], [1.637, 8.412, 22.456], [10.316, 1.775, 18.36], [1.79, 0.75, 20.502], [10.242, 9.701, 19.188], [5.135, 1.727, 23.986], [5.137, 3.166, 22.458], [5.14, 8.412, 22.457], [1.631, 6.973, 23.985], [6.888, 9.824, 21.975], [10.383, 5.826, 23.561], [1.404, 2.071, 17.061], [7.564, 9.264, 16.473], [1.638, 3.164, 22.456], [3.385, 5.826, 23.563], [5.158, 10.511, 16.372], [8.636, 1.727, 23.985], [6.889, 4.572, 21.977], [10.439, 0.914, 20.255], [1.65, 3.258, 20.354], [0.932, 4.115, 17.18], [5.324, 4.459, 17.486], [1.363, 0.509, 14.125], [8.404, 3.722, 12.791], [1.098, 6.308, 15.047], [9.284, 10.324, 17.356], [1.696, 6.962, 18.048], [6.605, 7.451, 18.068], [7.188, 2.602, 18.072], [1.183, 1.542, 10.623], [8.943, 3.862, 18.543], [10.191, 5.333, 10.359], [10.287, 8.155, 11.549], [2.402, 7.444, 13.909], [5.234, 1.867, 14.463], [2.911, 1.261, 12.634], [5.084, 2.763, 20.318], [6.732, 4.167, 11.62]]}, "notes_on_the_results": {"known_limit": "Where our DFT code holds a lanthanide's 4f shell in the core, it uses pslibrary's PAW files with an added f projector. That projector was set by agreement with VASP, so a repeat in VASP isn't wholly independent. "}, "run_times": ["melt and quench of 2 cells with the learned potential PET-MAD, 64 runs (162 atoms): 2,013 to 7,165 s each on 4 vCPUs (AMD EPYC, Intel Xeon).", "r²SCAN relaxation in our DFT code, 127 runs (162 atoms): 134 to 1,082 s each on 16 vCPUs (AMD EPYC, Intel Xeon).", "HSE06 single point in our DFT code, 4 runs (162 atoms): 441 to 840 s each on 16 vCPUs (AMD EPYC, Intel Xeon)."]}